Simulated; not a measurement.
{"property": "binding of a point defect to a dislocation", "host": "Si", "host_structure": "diamond-cubic", "dislocation": "90° Shockley partial", "burgers_vector": "1/6⟨112⟩, 2.22 Å long", "line": "⟨110⟩", "glide_plane": "{111}", "form": "glide set, with the single-period reconstruction, which in r²SCAN lies 0.06 eV/Å above the lowest form found", "defect": "interstitial Mn", "series": ["Interstitials at the 90° Shockley partial (single period) in Si, by defect", "Interstitial Mn at the dislocations of Si, by dislocation", "Interstitial Mn at the 90° Shockley partial (single period) in diamond-cubic elements, by host"], "definition": "The defect's energy in the perfect crystal less that at its best place found at the core, each over the same cell without it, so that a positive value means attraction. The defect is defined by the atoms added and removed, and may take any shape. The main value has the Fermi level at the middle of each method's own gap, and on each side the charge that HSE06 makes stable there, among those found. The cores' own bands keep their filling.", "cell": "A periodic cell of 576 atoms, 15.4 Å long along the line, has two straight dislocations of opposite sign, joined by a ribbon of intrinsic stacking fault. Each lies 19 Å from the nearest other, and the cell was strained to cancel its mean stress, except along the line. One dislocation takes the defect.", "method": "Plane-wave PAW DFT in our DFT code, at 0 K, with no vibrations or spin–orbit coupling. Every run has a cutoff of 330 eV (the middle of its fade, and below the program's default for many elements) and Gaussian smearing of 0.01 eV. r²SCAN relaxed the structures, at its own lattice. The values in HSE06 and a dielectric-dependent r²SCAN hybrid (8.5% exact exchange, which is 1/ε∞ in r²SCAN) are single points on those. Each supercell's energy follows our DFT code's search for lower electronic states, magnetic ones included. The reference is a perfect supercell of 576 atoms with the same length along the line. Forces are under 0.02 eV/Å, at the k-point (¼, ¼, ¼). Charged cells have Kumagai and Oba's correction, with r²SCAN's static permittivity (a mean of 11.7), and the two cells are aligned by the potential at the atoms farthest from the cores. A charge counts only where our own test finds its carriers bound to the defect, and not spread through the cell or along a core. A carrier that only a hybrid's own relaxation would trap is missed.", "search": "At the core the learned potential PET-OMat made 96 relaxations, from unlike hollows and other places and from random leaps. At each charge of the main search another learned potential relaxed 76 starts. In 256 more in all, the interstitial had changed places with a near atom. DFT relaxed 32 structures: the lowest of those, and at other charges its own lowest, and some for their likeness to the crystal's best. The perfect crystal was searched likewise, with 3 in DFT. At the charge 0 at the core, HSE06 was also run on a structure of higher spin (8 Si at 2.38–2.96 Å, 3.4 Å from the core's middle), which in r²SCAN has 5 μB and lies 0.41 eV above the best. Each hybrid that ran at that charge takes the lower of the two, which in HSE06 is that structure.", "known_errors": "This kind of calculation missed its small check against measurements. In Si, r²SCAN binds neutral O 44% and neutral B 90% more strongly than measured, and neutral Au 53% more weakly, though measurements average over sites. A weaker check of sites, mostly against images of nitride alloys, passed with 9 of 10: in eight cases in GaN, AlN and diamond (four from one experiment) r²SCAN puts the solute on the observed side of the core, as its size alone would, and in GaN it picks the dislocation that gathers more Al, but not the one that gathers more Mg. Binding energies in other hosts, and the charge levels, are unchecked. In 15 repeats, a cell with 1.8 times the atoms changed r²SCAN's binding by 0.025 eV (3%) on average, and by up to 0.08 eV (20%) for a charged dopant in GaAs. In 5, a longer line changed it by 0.016 eV (1%) on average. In 29 random cases, two searches from different seeds, one twice as wide and neither with exchanges of atoms, gave main values within 0.05 eV in 25. For a vacancy and an interstitial in SiC they differed by 0.6 and 0.7 eV (19 and 66%). In 6 cases the energy at some charge differed by over 0.1 eV, so the other charges and the levels are less sure. On 67 bindings in 14 semiconductors, r²SCAN in VASP differed by 0.024 eV (2%) on average, and at most by 0.18 eV (43%), for Cu in InP. That leaves out five in which VASP ended in another spin state, and those in which it gave no value. In 58 tests of r²SCAN, PBEsol and RPBE on small cells, these settings gave forces within 0.5% of those at 600 eV with the default cores.", "doubts": ["Some of these results are doubtful; see the notes after them."], "charge": {"at_the_core": 1, "in_the_perfect_crystal": 1}, "binding_energy_eV": {"r²SCAN": 0.45, "HSE06": 0.5, "dielectric-dependent r²SCAN hybrid": 0.49}, "agreement": "All find attraction. They span 0.05 eV, or 10% of their mean size.", "by_charge": {"+3": {"r²SCAN at the core": "leaves holes in a band", "r²SCAN in the perfect crystal": "not calculated"}, "+2": {"r²SCAN at the core": "10 Si at 2.52–3.12 Å, 5.0 μB, and metastable, as freeing carriers to a band gains 0.27 eV", "r²SCAN in the perfect crystal": "10 Si at 2.46–2.77 Å, 5.0 μB"}, "+1": {"r²SCAN at the core": "7 Si at 2.36–2.73 Å, 4.0 μB", "r²SCAN in the perfect crystal": "10 Si at 2.42–2.80 Å, 4.0 μB", "binding_eV": {"r²SCAN": 0.45, "HSE06": 0.5}}, "0": {"r²SCAN at the core": "8 Si at 2.29–2.66 Å, 3.0 μB", "r²SCAN in the perfect crystal": "10 Si at 2.41–2.79 Å, 3.0 μB", "binding_eV": {"r²SCAN": 0.6, "HSE06": 0.6}}, "−1": {"r²SCAN at the core": "6 Si at 2.28–2.64 Å, 4.0 μB", "r²SCAN in the perfect crystal": "not calculated"}, "−2": {"r²SCAN at the core": "8 Si at 2.24–2.60 Å, 1.0 μB, but not stable while the clean core is neutral, so the core itself may hold these carriers", "r²SCAN in the perfect crystal": "not calculated"}, "−3": {"r²SCAN at the core": "leaves electrons in a band", "r²SCAN in the perfect crystal": "not calculated"}}, "charge_levels": {"about": "Transitions between the charges that count, in eV above the perfect crystal's valence edge, so with no shallow, hydrogen-like ones. HSE06 has only the charges that r²SCAN makes stable, or nearly so, in or near its gap, at the core or in the crystal. The core's are given only within the window in which the clean core stays neutral, as judged by the clean array's bands and by opening a bond to trap two carriers.", "r²SCAN": {"crystal's_gap": 0.77, "in_the_perfect_crystal": {"+2/+1": 0.04, "+1/0": 0.47}, "window": [0.08, 0.59], "at_the_core": {"+1/0": 0.32}, "binding_eV_with_the_Fermi_level_at_the_window's_ends": [0.45, 0.6]}, "HSE06": {"crystal's_gap": 1.15, "in_the_perfect_crystal": {"+2/+1": 0.4, "+1/0": 0.99}, "window": [0.1, 0.98], "at_the_core": {"+2/+1": 0.14, "+1/−1": 0.87}, "binding_eV_with_the_Fermi_level_at_the_window's_ends": [0.24, 0.72]}}, "by_place": {"about": "r²SCAN's binding at each unlike place that it relaxed, with the charge +1 there and in the perfect crystal.", "columns": ["x from the core's middle (Å)", "y", "the clean site's volume (% over the crystal's)", "nearest atoms", "binding (eV)"], "rows": [[0.2, 1.0, 2.0, "7 Si at 2.36–2.73 Å", 0.45], [-3.0, 0.8, 0.9, "8 Si at 2.38–2.86 Å", 0.33], [-0.2, 1.4, 2.7, "6 Si at 2.33–2.72 Å", 0.3], [-0.6, -1.4, -1.7, "8 Si at 2.26–2.67 Å, with 2 μB, for 4 in the crystal", 0.29], [3.2, 0.8, 1.2, "6 Si at 2.40–2.92 Å", 0.24], [-3.1, 1.1, 0.9, "9 Si at 2.36–2.91 Å", 0.18], [0.6, -4.4, -4.6, "10 Si at 2.38–2.92 Å", 0.11]]}, "structures_in_r²SCAN": {"about": "Of the main states. Atoms are given in Å from the guest, with z along the line, and at the core y normal to {111}. The crystal's nearest neighbours are 2.36 Å apart. An interstitial's clean site is the six nearest atoms of the clean cell. A Löwdin charge depends on its basis, and suits only a comparison of the two places.", "clean_core": {"period_ang": 3.85, "in_7.70_ang_of_line": {"rings_of_3_4_5_or_7_atoms": {"5": 2, "7": 6}, "atoms_without_their_four_usual_neighbours": {}}, "shortest_and_longest_bonds_ang": {"Si–Si": [2.31, 2.45]}, "least_and_greatest_bond_angle_deg": [97, 134]}, "at_the_core": {"ang_from_the_core's_middle": 1.0, "side": "away from the extra half-plane (stretched)", "clean_site's_Voronoi_volume_percent_over_the_crystal's": 2.0, "electron's_potential_energy_at_the_clean_site_over_the_far_atoms'_eV": -0.16, "nearest_atoms": "7 Si at 2.36–2.73 Å", "host_atoms_that_moved_over_0.3_bonds": 0, "Lowdin_charge_e": 0.86, "moment_added_to_the_cell_muB": 4.0, "guest's_Hirshfeld_moment_muB": 3.5, "charge_correction_eV": 0.06, "atoms": ["Mn 0.00 0.00 0.00", "Si 0.97 -1.60 1.44", "Si 2.18 -0.57 -0.82", "Si -2.40 -0.62 0.47", "Si -1.27 -1.53 -1.62", "Si 0.43 2.47 0.85", "Si 1.65 1.79 -1.12", "Si -1.99 1.75 0.69", "Si -1.31 -1.56 2.32", "Si 1.03 -1.52 -2.57", "Si 1.64 1.74 2.83", "Si 2.01 -0.59 3.22", "Si 0.39 2.51 -3.03", "Si -1.93 1.75 -3.17", "Si -3.07 2.57 -1.25", "Si -2.28 -0.59 -3.48", "Si 1.44 -3.84 0.93"]}, "in_the_perfect_crystal": {"nearest_atoms": "10 Si at 2.42–2.80 Å", "host_atoms_that_moved_over_0.3_bonds": 0, "Lowdin_charge_e": 0.8, "moment_added_to_the_cell_muB": 4.0, "guest's_Hirshfeld_moment_muB": 3.27, "charge_correction_eV": 0.07, "atoms": ["Mn 0.00 0.00 0.00", "Si -1.14 0.81 1.98", "Si 2.30 0.85 0.06", "Si -1.20 0.85 -1.96", "Si -0.03 -2.45 0.06", "Si 1.10 1.57 -1.90", "Si -1.12 -1.56 -1.90", "Si 2.20 -1.56 0.02", "Si -2.28 1.61 0.01", "Si -1.15 -1.61 1.98", "Si 1.13 1.62 1.98"]}}, "notes_on_the_results": {"doubts": ["With the guest taken out again, the dislocation relaxed up to 0.42 eV below the clean cell in r²SCAN. In every method such a fall is taken off the binding of each state whose core has changed in that way, which the main one's hasn't. A state that is only about halfway there is unsure by the whole fall, and a level includes any difference between its two charges' falls."]}, "run_times": ["r²SCAN relaxation of the host alone in the dipole's cell, with a search for lower electronic states, in our DFT code (576 atoms): 340 s on 32 vCPUs (AMD EPYC).", "a search of a defect's sites and shapes, with the learned potential PET-OMat, 2 runs (576 atoms): 254 to 560 s each on 16 vCPUs (AMD EPYC).", "r²SCAN relaxation of the defect in the dipole's cell, with a search for lower electronic states, in our DFT code, 32 runs (577 atoms): 46 to 120 s each on one H100.", "relaxations with a learned potential, and not DFT, 19 runs (577 atoms): 2 to 22 s each on one shared H100.", "r²SCAN relaxation of the host after the guest has left, in the dipole's cell, with a search for lower electronic states, in our DFT code, 4 runs (576 atoms): 25 to 28 s each on one H100.", "HSE06 single point of the defect in the dipole's cell, with a search for lower electronic states, in our DFT code, 8 runs (577 atoms): 68 to 152 s each on one H100.", "HSE06 single point of the host alone in the dipole's cell, with a search for lower electronic states, in our DFT code (576 atoms): 47 s on one H200.", "r²SCAN relaxation of carriers that the clean core traps, in the dipole's cell, with a search for lower electronic states, in our DFT code, 2 runs (576 atoms): 328 to 1,663 s each on 32 vCPUs (AMD EPYC).", "dielectric-dependent r²SCAN hybrid single point of the defect in the dipole's cell, with a search for lower electronic states, in our DFT code (577 atoms): 80 s on one H100.", "dielectric-dependent r²SCAN hybrid single point of the host alone in the dipole's cell, with a search for lower electronic states, in our DFT code (576 atoms): 59 s on one H200.", "r²SCAN relaxation of the host alone in the perfect supercell, with a search for lower electronic states, in our DFT code (576 atoms): 321 s on 32 vCPUs (AMD EPYC).", "r²SCAN relaxation of the defect in the perfect supercell, with a search for lower electronic states, in our DFT code, 3 runs (577 atoms): 62 to 88 s each on one H100.", "HSE06 single point of the defect in the perfect supercell, with a search for lower electronic states, in our DFT code, 3 runs (577 atoms): 109 to 191 s each on one H100.", "HSE06 single point of the host alone in the perfect supercell, with a search for lower electronic states, in our DFT code (576 atoms): 47 s on one H100.", "dielectric-dependent r²SCAN hybrid single point of the defect in the perfect supercell, with a search for lower electronic states, in our DFT code (577 atoms): 173 s on one H100.", "dielectric-dependent r²SCAN hybrid single point of the host alone in the perfect supercell, with a search for lower electronic states, in our DFT code (576 atoms): 56 s on one H200.", "HSE06 single point of the host after the guest has left, in the dipole's cell, with a search for lower electronic states, in our DFT code (576 atoms): 46 s on one H100."]}